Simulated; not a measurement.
{"formula": "Ba5Sr6", "space_group": "Immm", "property": "plasma frequency and Fermi velocity", "method": {"name": "r²SCAN", "program": "The DFT code and BoltzTraP2 26.3.1", "known_error": "In our tests on 28 metals, its plasma frequencies missed the measured ones by 13% in the median and were mostly too high, most of all in the magnets Fe and FeSn, at 1.7 and 2.6 times the measured."}, "notes": ["BoltzTraP2 interpolated the bands from 965 irreducible k-points. The sums over the Fermi surface are at 300 K, without spin–orbit coupling. The plasma frequency is Drude's, unscreened. All electrons are taken to have one mean free path λ, which isn't calculated. Correlations that make electrons heavier are left out.", "These are the figures of the magnetic order that is given, and can change much with that order."], "caution": "The crystal's structure or ground state is in some doubt; see the notes after the results.", "values": {"plasma_frequency_eV": 1.43, "rms_fermi_velocity_1e5_m_per_s": 2.53, "resistivity_times_mean_free_path_1e-16_ohm_m2": 65.5, "lowest_plasma_frequency_eV": 1.1, "highest_plasma_frequency_eV": 1.58, "resistivity_times_mean_free_path_along_best_axis_1e-16_ohm_m2": 54.9, "resistivity_times_mean_free_path_along_worst_axis_1e-16_ohm_m2": 97.6}, "structure": {"cell": {"a": 6.96, "b": 10.643, "c": 18.72}, "sites": [["Ba", "2a", 0, 0, 0], ["Ba", "4i", 0, 0, 0.2885], ["Ba", "4j", 0.5, 0, 0.1494], ["Sr", "4h", 0, 0.1896, 0.5], ["Sr", "8l", 0, 0.3079, 0.1302]], "relaxed_in": "r²SCAN", "starting_structure": "a calculated one from the Alexandria database"}, "ground_state": {"method": "r²SCAN", "program": "dft", "energy_above_hull_meV_per_atom": 71, "magnetic_order": "ferrimagnetic", "kind_of_order_is_decided_in_this_method": false}, "notes_on_the_results": {"notes": ["The plasma frequency is 1.58 eV along a, 1.55 along c and 1.10 along b, with a root mean square of 1.43.", "The resistivity times λ is 54.9 × 10⁻¹⁶ Ω m² along c, 57.6 along a and 97.6 along b, with a harmonic mean of 65.5.", "The mean plasma frequency is 1.12 eV for the majority spin and 0.89 eV for the minority spin, which add in squares. In these sums the two spins have 0.45 and 0.32 states per eV and atom, with root-mean-square velocities of 2.58 and 2.45 × 10⁵ m/s. With one relaxation time, the current's spin polarisation is 22%, in favour of the majority spin.", "The remaining notes are on the crystal's structure and ground state.", "DFT often gives a metal weak moments that the real one lacks, so this one's may not be real."]}, "run_times": {"this_property": ["r²SCAN single point with band energies, 9 runs (11 atoms, 135 k-points, spin-polarised): from 35 s (bands at 26 k-points) to 3.0 min (bands at 965 k-points) on 16 vCPUs (AMD EPYC), summing to 14 min.", "BoltzTraP2, band interpolation and Boltzmann transport, 5 runs (11 atoms): from 4 s (25 bands, 65 irreducible k-points) to 15 s (25 bands, 965 irreducible k-points) on 4 vCPUs (Intel Xeon), summing to 35 s.", "Together these used 3.9 vCPU-hours."]}}